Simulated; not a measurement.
{"formula": "Cu2ZnGeSe4", "space_group": "I-42m", "property": "relaxed structure and ground state", "method": {"name": "vdW-DF2", "program": "VASP 6.6.1", "in_general": "The crystal is relaxed with density functional theory in VASP, a plane-wave PAW code, using vdW-DF2, a nonlocal van der Waals functional, with spin. DFT starts from a learned potential's guess (PET-MAD or PET-OMat) where that lies near the starting structure, and from the starting structure too where the guess goes far. A few collinear magnetic orders are tried wherever a moment survives, and the relaxation keeps the starting symmetry unless such an order lowers it. All this is at 0 K, for perfectly ordered crystals, without zero-point energy, spin–orbit coupling or a Hubbard U. VASP gives the energies, forces and stresses, and our own optimiser moves the atoms and the cell, with the stress corrected for the finite cutoff."}, "structure": {"cell": {"a": 5.848, "c": 11.713}, "sites": [["Cu", "4d", 0, 0.5, 0.25], ["Zn", "2a", 0, 0, 0], ["Ge", "2b", 0, 0, 0.5], ["Se", "8i", 0.2472, 0.2472, 0.3702]], "relaxed_in": "vdW-DF2", "starting_structure": "a calculated one from the Materials Project", "before_relaxation": {"space_group": "I-42m", "cell": {"a": 5.653, "c": 11.291}, "sites": [["Cu", "4d", 0, 0.5, 0.25], ["Zn", "2a", 0, 0, 0], ["Ge", "2b", 0, 0, 0.5], ["Se", "8i", 0.2456, 0.2456, 0.3699]]}}, "values": {"volume_Å3_per_atom": 25.04, "density_g_per_cm3": 4.82, "formation_energy_eV_per_atom": -0.385, "band_gap_eV": 0.0, "magnetic_order": "none"}, "notes_on_the_results": {"notes": ["Relaxed Cu₂ZnGeSe₄: space group I-42m, 8 atoms in the primitive cell, 25.04 Å³ per atom, 4.82 g/cm³", "Neighbours: Cu has 4 Se at 2.50 Å [CuSe₄ tetrahedron]. Zn has 4 Se at 2.58 Å [ZnSe₄ tetrahedron]. Ge has 4 Se at 2.55 Å [GeSe₄ tetrahedron]. Se has 2 Cu at 2.50 Å, 1 Ge at 2.55 Å and 1 Zn at 2.58 Å.", "Formation energy: −0.385 eV per atom, from fcc Cu (space group Fm-3m), hcp Zn (space group P6_3/mmc), Ge (space group Fd-3m) and trigonal Se (space group P3_121).", "Magnetism: no moments. No lower state came from starting with parallel spins.", "Band gap (vdW-DF2): none, as the valence and conduction bands overlap, by at least 0.26 eV. The density of states at the Fermi level, averaged over about 0.1 eV, is 0.12 per eV per atom."]}, "run_times": {"this_calculation": ["VASP, vdW-DF2 single point, 4 runs (8 atoms): from 37 s (32 k-points, spin-polarised, light settings) to 62 s (147 k-points, spin-polarised, light settings) on 16 vCPUs (AMD EPYC), summing to 3.0 min.", "The learned potential PET-OMat, finite-difference Hessian to precondition DFT's relaxation (8 atoms): 8 s on 4 vCPUs (Intel Xeon).", "VASP, vdW-DF2 relaxation (8 atoms, 147 k-points, 4 steps): 2.5 min on 16 vCPUs (AMD EPYC).", "VASP, vdW-DF2 single point with band energies (8 atoms, 245 k-points, bands at 277 k-points): 3.6 min on 16 vCPUs (AMD EPYC).", "Together these used 2.4 vCPU-hours."]}}